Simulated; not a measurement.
{"formula": "Mg2SnGeN4", "space_group": "Pmn2_1", "property": "lattice thermal conductivity", "of": {"temperature_K": 300}, "method": {"name": "the phonons' Boltzmann equation with three-phonon, four-phonon and isotope scattering, and wave-like tunnelling between branches, on forces from r²SCAN", "program": "The DFT code, phono3py 4.13 and FourPhonon 1.3, with our own scripts for the force constants", "known_error": "In our test of r²SCAN near 300 K on 44 crystals that are bonded in three dimensions, it lay typically 13% above single crystals' measured values and 50% above polycrystals', and one in ten was off by a factor of 2."}, "notes": ["Sn and Ge are ordered here on sites with like surroundings, over which a real sample may mix them at random. The conductivity is the ordered model's. Scattering by disorder is left out, so the disordered alloy's may be several times lower, above all where it mixes unlike masses.", "The conductivity is a mean over directions, for the perfect lattice as it is at 0 K, whether or not that survives to this temperature.", "The force constants were fitted to the forces in 86 randomly displaced supercells, with Born charges found by perturbation theory with r²SCAN.", "The strongest bonds set the cubic forces' share, which says little of a loosely held atom.", "The carriers' medians are weighted by the heat that each mode carries, and that of the free path needn't be the product of the other two. These medians follow whichever modes still carry the heat, so more scattering can raise them.", "Branches are counted from the lowest at each wavevector.", "The phonons' mesh has 441 wavevectors, and a listed mode's share of the heat is that of all its equivalent wavevectors together. The modes nearest Γ also stand for the longer waves that the mesh misses, so their shares, and those of the lowest frequencies, depend on the mesh.", "The grains' walls are taken to scatter every phonon. The values by axis within one grain have the bulk crystal's tunnelling.", "Wavevectors q are in the reciprocal axes of the conventional cell.", "The values leave out spin–orbit coupling.", "The remaining notes are on the crystal's structure and ground state.", "The gap in r²SCAN is typically 20 to 30% too narrow, by our tests."], "values": {"conductivity_W_per_m_K": 52, "conductivity_by_axis_W_per_m_K": {"a": 59, "b": 42, "c": 55}, "isotopically_pure_conductivity_W_per_m_K": 57, "conductivity_in_100_nm_grains_W_per_m_K": 16, "conductivity_by_axis_within_one_100_nm_grain_W_per_m_K": {"a": 21, "b": 9.6, "c": 16}, "frequency_below_which_heat_is_carried_in_100_nm_grains_cm-1": {"50%": 114, "90%": 293}, "percent_of_heat_by_the_lowest_three_branches_in_100_nm_grains": 54, "lattice_thermal_diffusivity_mm2_per_s": 23, "isochoric_heat_capacity_MJ_per_m3_K": 2.3, "heat_carriers": {"median_free_path_nm": 390, "median_speed_km_per_s": 3.8, "median_lifetime_ps": 81, "percent_of_heat_capacity_that_carries_half_the_heat": 0.6}, "frequency_below_which_heat_is_carried_cm-1": {"50%": 70, "90%": 190}, "percent_of_heat_by_frequency_cm-1": {"0 to 50": 27, "50 to 100": 48, "100 to 150": 14, "150 to 200": 2, "200 to 250": 3, "250 to 300": 3, "over 300": 3}, "percent_of_heat_by_branch": {"1": 30, "2": 32, "3": 21, "4": 3, "5": 2, "6": 1, "7 to 48": 11}, "modes_that_carry_the_most_heat": [{"branch": 3, "at": "q = (0, 0, 1/9)", "equivalent_wavevectors": 2, "frequency_cm-1": 55, "speed_km_per_s": 7.6, "lifetime_ps": 190, "percent_of_heat": 3.2}, {"branch": 2, "at": "q = (0, 1/7, 0)", "equivalent_wavevectors": 2, "frequency_cm-1": 33, "speed_km_per_s": 4.0, "lifetime_ps": 540, "percent_of_heat": 3.1}, {"branch": 3, "at": "q = (1/7, 0, 0)", "equivalent_wavevectors": 2, "frequency_cm-1": 56, "speed_km_per_s": 7.5, "lifetime_ps": 170, "percent_of_heat": 2.9}, {"branch": 2, "at": "q = (0, 0, 1/9)", "equivalent_wavevectors": 2, "frequency_cm-1": 27, "speed_km_per_s": 3.8, "lifetime_ps": 680, "percent_of_heat": 2.9}, {"branch": 2, "at": "q = (1/7, 0, 0)", "equivalent_wavevectors": 2, "frequency_cm-1": 28, "speed_km_per_s": 3.8, "lifetime_ps": 610, "percent_of_heat": 2.9}, {"branch": 3, "at": "q = (0, 1/7, 0)", "equivalent_wavevectors": 2, "frequency_cm-1": 59, "speed_km_per_s": 6.9, "lifetime_ps": 160, "percent_of_heat": 2.8}, {"branch": 2, "at": "q = (1/7, 1/7, 1/9)", "equivalent_wavevectors": 8, "frequency_cm-1": 55, "speed_km_per_s": 4.1, "lifetime_ps": 160, "percent_of_heat": 2.7}, {"branch": 1, "at": "q = (1/7, 0, 1/9)", "equivalent_wavevectors": 4, "frequency_cm-1": 39, "speed_km_per_s": 3.9, "lifetime_ps": 320, "percent_of_heat": 2.6}], "heat_capacity_weighted_anharmonic_linewidth_percent_of_frequency": 0.39, "cubic_forces_at_classical_thermal_displacements_percent_of_harmonic": 15, "four_phonon_percent_of_heat_carrying_phonons_scattering": 2, "tunnelling_percent_of_conductivity": 0}, "structure": {"cell": {"a": 6.532, "b": 5.856, "c": 5.329}, "sites": [["Mg", "4b", 0.249, 0.1658, 0], ["Sn", "2a", 0, 0.3462, 0.4962], ["Ge", "2a", 0, 0.6665, 0.9935], ["N", "2a", 0, 0.364, 0.1066], ["N", "2a", 0, 0.6693, 0.6445], ["N", "4b", 0.2337, 0.824, 0.1063]], "relaxed_in": "r²SCAN", "starting_structure": "a calculated one from the Alexandria database"}, "ground_state": {"method": "r²SCAN", "program": "dft", "energy_above_hull_meV_per_atom": 19, "magnetic_order": "none"}, "notes_on_the_results": {"notes": ["The conductivity would be 2% higher without four-phonon scattering, and 1% lower in the relaxation-time approximation.", "Our own correction for the longest sound waves, which phono3py's mesh samples poorly, gives 18% of the conductivity.", "By the fitted force constants, the lowest optical mode at Γ is 108 cm⁻¹, moving the atoms mostly along a, with 65% of its kinetic energy on Sn, 24% on Ge and 10% on N; and the lowest mode of the waves that double the cell, at q = (0, 1/2, 0), is 73 cm⁻¹, moving the atoms mostly along a, with 51% of its kinetic energy on Sn, 25% on Ge and 15% on N.", "A separate calculation of its harmonic spectrum, by frozen waves, found no imaginary mode at its own wavevectors."]}, "run_times": {"this_property": ["Drawing of randomly displaced supercells: 3 s on 4 vCPUs (AMD EPYC).", "r²SCAN single point, 80 runs: from 8 s (64 atoms, 6 k-points) to 39 s (80 atoms, 18 k-points) on 16 vCPUs (AMD EPYC), summing to 20 min.", "r²SCAN single point, 10 runs (48 atoms): from 25 s (9 k-points) to 72 s (2×2×2 k-mesh) on 4 vCPUs, summing to 9.8 min.", "r²SCAN DFPT permittivity and Born charges with their ground state (16 atoms, 72 k-points, further k-points of its own for the field's response): 41 s on 16 vCPUs (AMD EPYC).", "phono3py and FourPhonon, phonon Boltzmann transport with three-phonon scattering and randomly sampled four-phonon processes, after a fit of force constants to given forces (16 atoms, 441 three-phonon q-points): 4.1 min on 16 vCPUs (AMD EPYC).", "Together these used 7.3 vCPU-hours."]}}